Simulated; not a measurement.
{"formula": "CrReO4", "space_group": "C2/m", "property": "magnetic moments under pressure", "method": {"name": "r²SCAN+U (U = 1 eV on Cr), from cells of slightly less and more volume with the shape and atoms relaxed, at 0 K", "program": "dft", "known_error": "In our tests of r²SCAN on three strongly magnetic metals, the net moment's fall with pressure was within 12% of the measured one in two of them, but three times too small in YFe₂, and in 29 crystals whose d ln m/d ln V was 1 or more, another meta-GGA found no magnetic order in half, and typically differed by a factor of two in the rest."}, "notes": ["The values leave out spin–orbit coupling.", "The remaining notes are on the crystal's structure and ground state.", "A non-collinear magnetic order, of which none was calculated, may be lower.", "The magnetic orders were compared without spin–orbit coupling, which is strong on Re, and can change which is lowest.", "r²SCAN+U can choose the wrong magnetic order, or give one to a crystal that really has none."], "caution": "The crystal's structure or ground state is in some doubt; see the notes after the results.", "structure": {"cell": {"a": 9.274, "b": 5.685, "c": 4.685, "beta": 92.22}, "sites": [["Cr", "4i", 0.2378, 0, 0.5077], ["Re", "4g", 0, 0.2772, 0], ["O", "4i", 0.094, 0, 0.8123], ["O", "4i", 0.3828, 0, 0.2138], ["O", "8j", 0.145, 0.2609, 0.2987]], "relaxed_in": "r²SCAN+U (U = 1 eV on Cr)", "starting_structure": "a measured one from the Crystallography Open Database"}, "values": {"log_moment_slope_with_log_volume": 0.97, "hydrostatic_bulk_modulus_GPa": 244}, "ground_state": {"method": "r²SCAN+U", "program": "dft", "energy_above_hull_meV_per_atom": 0, "magnetic_order": "antiferromagnetic"}, "notes_on_the_results": {"notes": ["With 2% less and more volume (steps of 0.02 in ln V), and the shape and atoms relaxed, in the same magnetic order, the pressure changes by +5.01 and −4.74 GPa, which is a bulk modulus of 244 GPa. Each 1% of volume changes a by 0.46%, b by 0.33% and c by 0.21%, and the angles too.", "The integral of the spin density's size, which is 0.62 μB per atom, changes by −2.01% when squeezed and by +1.86% when stretched, so d ln m/d ln V is 0.97.", "The remaining notes are on the crystal's structure and ground state.", "An atom of Cr has a shortest bond of 1.94 Å, against 1.78 in the starting structure. So it may have ended in a higher spin state than the real crystal's, and then the structure, moments and gap aren't the real one's.", "In its magnetic order, a distortion strains the crystal by up to 0.3% and shifts atoms by up to 0.01 Å, which is averaged out in the structure that is given.", "The crystal comes out as a metal with its U, which suits insulators: a U favours moments, and an order of charges or orbitals that would open a gap can be missed."]}, "run_times": {"this_property": ["r²SCAN+U relaxation in a fixed cell, 11 runs (24 atoms, 405 k-points, spin-polarised): from 1.9 min (3 steps) to 4.9 min (6 steps) on 16 vCPUs (AMD EPYC), summing to 35 min."]}}